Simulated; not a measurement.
{"material": "amorphous Al₆₃Hf₁₆Zr₁₆Si₅ oxide", "nominal_atomic_percent": {"Al": 23.46, "Hf": 5.96, "O": 62.76, "Si": 1.86, "Zr": 5.96}, "how_its_cells_were_made": "The learned potential PET-MAD-S 1.6 cooled 6 melts of about 102 atoms (starting temperature 3000 to 3500 K) at 66 to 77 K/ps, with its pressure corrected to DFT's, to 45% of their starting temperature, and then to 300 K in a few ps. VASP, in r²SCAN+rVV10 without spin, then relaxed each glass's atoms and volume at 0 K. Springs kept the hot anions from pairing. So fast a quench leaves more disorder than a real glass has, and the composition may really crystallise or unmix.", "cells": 6, "density": {"method": "The volume that VASP's r²SCAN+rVV10 gave after the learned potential's quench.", "known_error": "It was 4% from the measured density (root mean square) in 45 oxide glasses and dense films.", "g_per_cm3": 4.77}, "thermal_conductivity": {"method": "Calculated by the harmonic theory of Allen and Feldman, in r²SCAN+rVV10 without spin, by our plane-wave PAW DFT code. That relaxed each cell's atoms again at its volume, to 0.003 eV/Å, and found its force constants by perturbation theory, at 500 eV and Γ. They were interpolated to 4×4×4 wavevectors, with the long-ranged forces of the Born charges. A mode's diffusivity sums its couplings to the others by the heat flux, and we gave that sum's delta function a Gaussian's standard deviation of 1.3 to 1.4 meV, which is four spacings of the lower half of the modes. The modes have Bose–Einstein statistics, and the structure is frozen at every temperature. Anharmonicity, the long free paths of sound waves, any electrons' heat and a film's interfaces are left out.", "known_error": "It usually reads low, and it failed its check on films. For about 55 bulk oxide glasses at room temperature, it gave a median 0.8 of the measured value, and 0.65 to 1.1 for eight in ten. About a quarter of those were measured as diffusivities, which we multiplied by our own heat capacities. For 19 oxide and nitride films the median was 0.8 too, but that range was 0.5 to 1.6, and it predicted the changes between one laboratory's films no better than assuming none. In–Zn and In–Ga–Zn oxides read 0.45 to 0.75, and no oxide of Hf or Zr could be checked. Other temperatures are nearly unchecked, and the cold values can be much lower still, as Si₃N₄'s was at 100 K.", "numerical_tests": "In tests on three to fourteen oxide cells each, other k-points, a higher cutoff or HSE06 moved the value at 300 K by under 2%. Twice the atoms moved Al₂O₃'s by 2%, and SiO₂'s by −1 ± 8%. VASP's force constants, with our own sum, agreed within 3% in two cells.", "at_300_k_w_per_m_k": 1.05, "its_standard_error_over_the_cells": 0.02, "by_cell_at_300_k_w_per_m_k": {"1": 1.07, "2": 1.02, "3": 1.07, "4": 1.04, "5": 0.998, "6": 1.12}, "thermal_diffusivity_at_300_k_mm2_per_s": 0.428, "by_temperature_w_per_m_k": {"100 K": 0.429, "150 K": 0.653, "200 K": 0.827, "250 K": 0.958, "300 K": 1.05, "400 K": 1.18, "500 K": 1.25, "600 K": 1.29}}, "minimum_thermal_conductivity": {"method": "Cahill and Pohl's formula, for comparison, with the speeds of sound from Voigt's averages of VASP's r²SCAN+rVV10 elastic constants. For those a learned potential proposed how the ions follow a strain.", "known_error": "For about 75 oxides and nitrides, the value at 300 K was a median 1.0 times the measured one, and 0.7 to 1.6 for eight in ten. Such cells' Young's moduli average about a fifth under the measured ones, so the speeds are probably a tenth low.", "longitudinal_and_transverse_speeds_km_per_s": [6.43, 3.44], "at_300_k_w_per_m_k": 1.2, "at_high_temperature_w_per_m_k": 1.5}, "thermodynamics": {"method": "Our harmonic sums over the same r²SCAN+rVV10 modes of our DFT code, at constant volume.", "known_error": "They weren't checked against measurements. They leave out anharmonicity, expansion, the glass transition and the configurational entropy.", "heat_capacity_j_per_g_k": {"100 K": 0.17, "150 K": 0.282, "200 K": 0.379, "250 K": 0.456, "300 K": 0.516, "400 K": 0.597, "500 K": 0.646, "600 K": 0.677}, "vibrational_entropy_at_300_k_j_per_k_and_mole_of_atoms": 15.3, "zero_point_energy_mev_per_atom": 83.9}, "vibrations": {"method": "Our sums over the same harmonic r²SCAN+rVV10 modes and Allen–Feldman diffusivities of our DFT code, with the cells pooled. A participation ratio is 1 where all atoms share a mode's energy equally.", "known_error": "They weren't checked against measurements. In four cells of various glasses, VASP's wavenumbers agreed within about 5 cm⁻¹ (root mean square). So small a cell describes the lowest band poorly, and overstates a localised mode's participation ratio.", "columns": ["per cent of the modes", "their mean diffusivity in mm²/s", "per cent of the conductivity at 300 K", "their mean participation ratio at Γ", "per cent of the infrared intensity at Γ, by the Born charges of every cell"], "by_wavenumber_per_cm": {"0 to 100": [4.7, 0.806, 12.8, 0.16, 0.6], "100 to 200": [12.9, 0.482, 20.4, 0.31, 3.3], "200 to 300": [14.7, 0.463, 20.8, 0.45, 7.4], "300 to 400": [14.5, 0.424, 16.9, 0.45, 12.9], "400 to 500": [13.2, 0.376, 11.8, 0.42, 15.8], "500 to 600": [11.8, 0.343, 8.1, 0.39, 18.3], "600 to 700": [9.6, 0.281, 4.4, 0.31, 16.4], "700 to 800": [8.4, 0.258, 2.8, 0.26, 12.1], "800 to 900": [6.2, 0.23, 1.5, 0.18, 7.0], "900 to 1000": [3.0, 0.173, 0.4, 0.09, 4.0], "1000 to 1100": [0.8, 0.048, 0.0, 0.03, 1.7], "1100 to 1200": [0.1, 0.063, 0.0, 0.02, 0.3], "1200 to 1300": [0.1, 0.023, 0.0, 0.02, 0.2]}}, "dielectric_response": {"method": "Perturbation theory in r²SCAN+rVV10 by our DFT code, on a shifted 2×2×2 mesh, with the ions' part from the harmonic modes at Γ. One soft mode can dominate that part in a cell, so these are medians over every cell.", "known_error": "These weren't themselves checked against measurements. In 356 oxide cells both constants were a median 2% above those of a method in VASP, whose static constant erred by about 25% against measured oxides. That one was 1.6 to 1.8 times too high for five of nine films with much La or Zr, and only 0.4 to 0.6 of the four highest measured constants, those of Nb₂O₅, SrTa₂O₆, LaLuO₃ and a bismuth borate.", "electronic_dielectric_constant": 3.38, "static_dielectric_constant": 12.6, "mean_born_charges_e": {"Al": 2.92, "Hf": 4.67, "O": -2.07, "Si": 3.31, "Zr": 4.7}}, "run_times": ["r²SCAN+rVV10 relaxation, perturbation theory with a field and Allen–Feldman sums in our DFT code, 6 runs (102 atoms): 338 to 542 s each on 16 vCPUs (AMD EPYC)."]}